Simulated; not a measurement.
{"material": "amorphous SiO₂/largely crystalline HfO₂ with an oxide layer of B, at 3.6×10¹⁴ cations/cm²", "family": "thinner and thicker dipole layers between amorphous silica and largely crystalline hafnia", "design": {"dopant": "B", "codopant": null, "share": 50, "cations": 4}, "added_cations_1e14_per_cm2": {"B": 3.63}, "method": "Learned potentials made this structure. NEP89 quenched the two films, and PET-MAD relaxed them, and then, with every mass set to 25 u, melted the middle of the stack at 5000 K, held it at 3200 K for 4.5 ps, cooled it to 1400 K in 9 ps and then to 100 K, and relaxed it. r²SCAN at 500 eV (PAW, Γ point, dipole correction) then relaxed it for up to 12 steps, towards 0.12 eV/Å. Atoms tagged 0 stayed where the potentials put them, and those tagged 2 moved as one body. The undoped stacks' and crystalline oxides' values were calculated beforehand in the DFT code, with the same PAW files. A threshold shift is the vacuum step of a blank, which is the same stack with a layer of HfO₂, less this stack's. The blank's layer has as many cations as this one. What HSE06 adds to the blank is taken from a blank with eight. No cell was tested for whether bonds still join the silica to the hafnia.", "check_against_measurements": "At this dose the method failed its check. With La, Al and Y, mean shifts from the blank were 0.165 V off, where predicting no shift gives 0.166, though the three came out in the measured order. From the stack with no layer, which wasn't the check's zero, they were 0.05 V off. The measured values were interpolated or scaled from other doses, and the other elements and quantities are unchecked at this one. No measured shift was compared for B.", "limits": "There is no silicon channel, gate metal or fixed charge, and the layer was put at the interface by hand. The potentials have no explicit long-range electrostatics. PET-MAD's energies favour large dipoles more than r²SCAN's do, so it probably exaggerates differences between layers. The slab's free faces can set its gap. The melt's height is fixed by an assumed volume for each oxide, which the added thickness mostly repeats.", "note": "This is one small glass. Its step scatters from glass to glass by 0.6 to 1.2 V, depending on the layer, so only the mean of many is a prediction. A state's shares are as the DFT code divides it among the atoms, and another division would give other shares.", "zero_of_the_shifts": "The blank only adds HfO₂ to HfO₂, which should shift nothing, yet its vacuum step lies 0.21 ± 0.05 V from that of the stack with no layer, for an unknown cause. So the zero of these shifts is unsure by about that much, and those from the blank were mostly more negative than the measured ones. This layer's mean shift is negative from the blank and positive from the stack with no layer, so the calculation doesn't show which way it moves a threshold.", "threshold_shift_of_all_cells_V": {"mean": -0.098, "standard_error": 0.08, "cells": 127, "mean_from_the_stack_with_no_layer": 0.111}, "r2SCAN": {"vacuum_step_hafnia_less_silica_eV": -1.939, "slab_gap_eV": 4.331, "highest_filled_state_shares": {"Si": 0.04, "O": 0.95, "Hf": 0.01, "B": 0.0}, "lowest_empty_state_shares": {"Si": 0.0, "O": 0.4, "Hf": 0.6, "B": 0.0}, "threshold_shift_V": 0.247, "largest_force_left_eV_per_angstrom": 0.064, "dopants": {"B": {"effective_coordination_number": 2.99, "oxygen_bond_angstrom": 1.364, "share_of_its_oxygens_on_Si": 0.55, "share_of_its_oxygens_on_Hf": 0.36}}, "Si_O_Si_bridges": 42, "oxygens_on_one_Si": 12, "O_O_bonds": 0}, "structure_from_the_learned_potentials": {"cell_angstrom": [10.5, 10.5, 28.0], "elements": "Si Si O O O Si O Si Si O O Si O O Si O O O O O O Si O O Si Si Si Si O O O Si O O O O Si O Si O O O O O Si O O O Si O O Si O Si O O Si O O O Si O Si O O O O O Si O Si O Hf O Hf O O O O O O O O O Hf Hf Hf Hf O O O O O O O Hf Hf Hf O O O O O Hf Hf O O O O Hf O Hf O O O Hf O Hf Hf O Hf O O Hf O O O O Hf Hf Hf O Hf O O O O O Hf O Hf O O O O O B B O B B O O O", "tags": "1101001110111000010010110100001001100010000000110111110001011111001110111111111111212121212221121122212222212222121221221212122121211121211112221111111111", "positions_angstrom": [[2.18, 6.265, 11.795], [5.798, 7.575, 9.688], [6.332, 1.3, 5.386], [4.137, 3.466, 12.868], [5.314, 8.679, 8.594], [4.929, 1.329, 6.24], [4.668, 9.155, 12.473], [9.548, 3.338, 9.983], [7.337, 8.109, 15.104], [9.841, 3.925, 7.113], [4.794, 1.163, 12.036], [9.68, 9.324, 13.282], [2.712, 3.883, 15.16], [1.359, 10.039, 5.633], [8.41, 9.022, 7.58], [3.289, 8.158, 5.813], [5.456, 6.79, 6.61], [9.978, 4.586, 10.861], [3.045, 9.826, 7.826], [9.927, 9.384, 7.151], [4.608, 6.618, 10.164], [8.284, 3.799, 7.575], [2.421, 10.464, 12.464], [8.671, 8.717, 14.418], [10.483, 0.13, 6.278], [9.733, 5.996, 11.564], [7.74, 1.018, 6.161], [6.879, 6.454, 7.304], [4.402, 2.863, 6.32], [0.426, 1.409, 7.148], [0.016, 0.209, 13.688], [3.821, 6.833, 6.592], [3.861, 0.31, 5.55], [6.703, 2.902, 12.237], [8.045, 1.049, 13.443], [8.003, 7.577, 6.975], [0.567, 2.962, 7.54], [3.082, 6.84, 8.071], [1.47, 9.871, 13.655], [7.867, 2.301, 7.147], [8.279, 9.181, 9.172], [9.19, 0.723, 5.407], [6.716, 6.516, 8.923], [3.444, 5.372, 5.966], [4.472, 10.071, 8.599], [1.948, 3.514, 6.965], [4.91, 6.86, 12.932], [3.975, 10.301, 10.13], [2.856, 9.693, 6.196], [0.659, 6.673, 11.648], [8.982, 2.157, 10.979], [3.516, 5.813, 9.266], [6.623, 8.275, 10.884], [8.227, 2.335, 12.438], [8.104, 3.951, 9.167], [0.556, 2.949, 9.158], [3.469, 4.04, 6.915], [0.607, 8.5, 13.309], [7.447, 10.14, 6.942], [9.399, 4.692, 15.15], [5.313, 2.38, 12.916], [2.241, 0.237, 18.239], [3.538, 4.498, 13.955], [2.513, 5.432, 13.123], [3.98, 4.497, 8.42], [5.157, 0.792, 7.774], [2.467, 5.432, 10.414], [8.92, 9.331, 11.838], [3.893, 10.388, 11.751], [7.414, 4.981, 6.879], [8.228, 8.476, 10.649], [8.849, 6.99, 10.662], [9.638, 4.23, 17.016], [2.199, 9.683, 15.084], [7.596, 1.36, 18.421], [4.217, 2.669, 17.087], [9.515, 5.59, 18.615], [6.738, 6.778, 14.434], [4.953, 5.201, 14.54], [7.58, 10.45, 16.969], [6.043, 2.732, 18.929], [4.236, 7.91, 16.939], [2.437, 9.641, 22.605], [6.287, 9.382, 15.14], [2.434, 2.957, 21.08], [2.642, 9.201, 16.96], [5.934, 8.206, 21.085], [0.673, 1.526, 18.495], [4.185, 6.803, 20.599], [7.654, 4.949, 17.092], [9.436, 9.637, 22.61], [7.684, 9.325, 20.792], [2.434, 1.581, 22.552], [9.394, 8.147, 18.903], [4.307, 10.422, 16.917], [4.187, 0.292, 22.177], [2.502, 4.003, 17.134], [7.057, 0.875, 15.144], [2.435, 6.831, 22.555], [0.685, 9.324, 20.789], [0.688, 6.804, 20.598], [7.441, 7.742, 16.72], [0.685, 4.074, 20.787], [5.935, 2.958, 21.08], [7.686, 0.29, 22.178], [2.433, 4.39, 22.606], [7.683, 6.805, 20.599], [0.843, 5.374, 16.886], [4.184, 1.554, 20.596], [7.685, 5.541, 22.178], [0.687, 1.553, 20.594], [9.435, 2.957, 21.079], [7.28, 2.393, 16.625], [5.936, 4.386, 22.609], [5.898, 0.204, 18.828], [4.185, 5.541, 22.18], [7.686, 1.553, 20.595], [7.652, 6.51, 18.426], [0.686, 5.54, 22.177], [9.436, 6.828, 22.552], [4.11, 1.283, 18.455], [4.185, 4.075, 20.792], [5.991, 7.949, 18.937], [9.435, 8.207, 21.084], [2.508, 7.981, 18.879], [4.188, 9.327, 20.788], [9.435, 1.577, 22.548], [9.096, 3.4, 13.257], [2.436, 8.207, 21.082], [5.913, 9.245, 17.358], [0.686, 0.292, 22.176], [5.944, 5.438, 18.806], [4.178, 6.561, 18.496], [0.674, 2.777, 16.957], [5.934, 9.635, 22.614], [4.231, 5.161, 17.031], [9.436, 4.388, 22.607], [2.45, 5.438, 18.76], [5.87, 3.98, 17.315], [9.882, 10.434, 18.267], [0.812, 6.637, 18.473], [5.936, 1.575, 22.547], [7.686, 4.075, 20.79], [5.932, 6.826, 22.555], [2.96, 7.687, 11.905], [5.562, 1.894, 14.45], [10.078, 9.088, 18.125], [4.191, 7.894, 12.45], [0.558, 8.5, 17.331], [5.538, 6.299, 13.987], [9.207, 4.631, 13.831], [2.417, 2.684, 18.944], [9.134, 5.768, 13.05], [9.318, 2.614, 18.798]]}, "structure_after_r2SCAN": {"cell_angstrom": [10.5, 10.5, 28.0], "elements": "Si Si O O O Si O Si Si O O Si O O Si O O O O O O Si O O Si Si Si Si O O O Si O O O O Si O Si O O O O O Si O O O Si O O Si O Si O O Si O O O Si O Si O O O O O Si O Si O Hf O Hf O O O O O O O O O Hf Hf Hf Hf O O O O O O O Hf Hf Hf O O O O O Hf Hf O O O O Hf O Hf O O O Hf O Hf Hf O Hf O O Hf O O O O Hf Hf Hf O Hf O O O O O Hf O Hf O O O O O B B O B B O O O", "tags": "1101001110111000010010110100001001100010000000110111110001011111001110111111111111212121212221121122212222212222121221221212122121211121211112221111111111", "positions_angstrom": [[2.216, 6.592, 11.706], [5.804, 7.572, 9.692], [6.332, 1.3, 5.386], [4.172, 3.916, 12.735], [5.314, 8.679, 8.594], [4.929, 1.329, 6.24], [4.61, 9.557, 12.514], [9.596, 3.451, 9.968], [7.368, 8.644, 15.082], [9.841, 3.925, 7.113], [4.741, 1.575, 11.862], [9.731, 9.602, 13.215], [2.807, 4.404, 15.117], [1.359, 10.039, 5.633], [8.41, 9.022, 7.58], [3.289, 8.158, 5.813], [5.456, 6.79, 6.61], [10.069, 4.749, 10.766], [3.045, 9.826, 7.826], [9.927, 9.384, 7.151], [4.64, 6.584, 10.174], [8.284, 3.799, 7.575], [2.392, 10.879, 12.326], [8.767, 9.057, 14.408], [10.483, 0.13, 6.278], [9.791, 6.152, 11.481], [7.74, 1.018, 6.161], [6.879, 6.454, 7.304], [4.402, 2.863, 6.32], [0.426, 1.409, 7.148], [-0.034, 0.572, 13.503], [3.821, 6.833, 6.592], [3.861, 0.31, 5.55], [6.73, 3.237, 12.126], [7.969, 1.321, 13.38], [8.003, 7.577, 6.975], [0.567, 2.962, 7.54], [3.082, 6.84, 8.071], [1.467, 10.339, 13.554], [7.867, 2.301, 7.147], [8.279, 9.181, 9.172], [9.19, 0.723, 5.407], [6.716, 6.516, 8.923], [3.444, 5.372, 5.966], [4.472, 10.071, 8.599], [1.948, 3.514, 6.965], [4.885, 7.27, 12.938], [4.011, 10.438, 10.099], [2.856, 9.693, 6.196], [0.665, 6.933, 11.651], [9.054, 2.349, 11.045], [3.524, 5.827, 9.265], [6.611, 8.3, 10.896], [8.218, 2.616, 12.418], [8.104, 3.951, 9.167], [0.556, 2.949, 9.158], [3.469, 4.04, 6.915], [0.715, 8.879, 13.305], [7.447, 10.14, 6.942], [9.468, 5.109, 15.099], [5.297, 2.771, 12.759], [2.344, 1.006, 18.125], [3.637, 4.931, 13.874], [2.603, 5.887, 13.09], [3.98, 4.497, 8.42], [5.157, 0.792, 7.774], [2.41, 5.618, 10.399], [8.922, 9.422, 11.811], [3.881, 10.749, 11.676], [7.414, 4.981, 6.879], [8.214, 8.54, 10.652], [8.87, 7.082, 10.568], [9.764, 4.942, 17.0], [2.228, 10.334, 14.98], [7.669, 2.099, 18.324], [4.312, 3.41, 17.026], [9.625, 6.344, 18.582], [6.718, 7.315, 14.458], [5.093, 5.574, 14.468], [7.674, 11.121, 16.924], [6.134, 3.487, 18.849], [4.315, 8.648, 16.87], [2.535, 10.424, 22.524], [6.377, 9.957, 15.106], [2.533, 3.74, 20.998], [2.744, 9.956, 16.858], [6.032, 8.989, 21.004], [0.779, 2.269, 18.428], [4.283, 7.586, 20.518], [7.776, 5.622, 17.069], [9.534, 10.42, 22.528], [7.783, 10.108, 20.711], [2.532, 2.364, 22.47], [9.504, 8.918, 18.824], [4.429, 11.16, 16.837], [4.285, 1.075, 22.095], [2.595, 4.739, 17.06], [7.035, 1.46, 15.092], [2.534, 7.614, 22.473], [0.783, 10.107, 20.708], [0.786, 7.586, 20.517], [7.487, 8.372, 16.704], [0.783, 4.857, 20.705], [6.033, 3.741, 20.998], [7.784, 1.073, 22.096], [2.531, 5.172, 22.525], [7.782, 7.588, 20.517], [0.928, 6.127, 16.804], [4.282, 2.336, 20.514], [7.784, 6.324, 22.097], [0.786, 2.336, 20.512], [9.534, 3.74, 20.998], [7.238, 3.046, 16.518], [6.035, 5.169, 22.527], [5.995, 0.943, 18.768], [4.283, 6.324, 22.099], [7.785, 2.336, 20.514], [7.736, 7.193, 18.393], [0.784, 6.323, 22.096], [9.534, 7.611, 22.471], [4.216, 2.03, 18.381], [4.284, 4.858, 20.71], [6.078, 8.676, 18.888], [9.534, 8.99, 21.002], [2.599, 8.755, 18.796], [4.287, 10.11, 20.707], [9.534, 2.36, 22.467], [9.03, 3.622, 13.377], [2.535, 8.99, 21.001], [6.001, 9.949, 17.32], [0.784, 1.075, 22.094], [6.006, 6.163, 18.717], [4.254, 7.302, 18.418], [0.792, 3.511, 16.899], [6.033, 10.418, 22.532], [4.301, 5.92, 16.927], [9.534, 5.17, 22.525], [2.528, 6.205, 18.692], [5.948, 4.715, 17.204], [9.986, 11.199, 18.177], [0.895, 7.408, 18.387], [6.035, 2.358, 22.465], [7.784, 4.858, 20.708], [6.031, 7.609, 22.473], [3.028, 8.014, 11.694], [5.497, 2.316, 14.307], [10.178, 9.854, 18.035], [4.178, 8.281, 12.393], [0.656, 9.272, 17.24], [5.58, 6.752, 13.966], [9.204, 4.906, 13.808], [2.519, 3.449, 18.869], [9.105, 5.954, 12.927], [9.405, 3.376, 18.693]]}, "run_times": ["melt and quench of 2 cells with the learned potential PET-MAD, 64 runs (154 atoms): 2,157 to 5,452 s each on 4 vCPUs (AMD EPYC, Intel Xeon).", "r²SCAN relaxation, 128 runs (154 atoms): 102 to 802 s each on 16 vCPUs (AMD EPYC, Intel Xeon).", "HSE06 single point, 4 runs (154 atoms): 323 to 417 s each on 16 vCPUs (AMD EPYC)."]}